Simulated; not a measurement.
{"formula": "Tl2Co3Br8", "space_group": "C2/m", "property": "band gap", "method": {"name": "HSE06, without phonons or spin–orbit coupling, but for the values that name the coupling", "program": "dft", "known_error": "In our tests on 44 magnetic insulators of 3d metals, HSE06 missed the measured gap, mostly an edge of absorption, by 0.7 eV on average, and was usually too wide."}, "notes": ["Whether the gap is direct is judged in the zone of the magnetic cell, which is twice as large as the crystal's primitive cell and folds its bands.", "Excitations within a partly filled d shell can absorb light far below this gap.", "That is with the moments along c, and is only an estimate, since a magnet's band edges may be other states in the two methods.", "The remaining notes are on the crystal's structure and ground state.", "r²SCAN+U+rVV10 can choose the wrong magnetic order, or give one to a crystal that really has none."], "values": {"band_gap_eV": 3.08, "gap_type": "indirect", "least_direct_gap_eV": 3.19, "band_gap_with_spin_orbit_eV": 3.03, "sizes_of_the_largest_moments_within_atomic_spheres_μB": {"Co": 2.68}}, "structure": {"cell": {"a": 15.698, "b": 7.655, "c": 6.679, "beta": 106.16}, "sites": [["Tl", "4i", 0.2608, 0, 0.8331], ["Co", "2a", 0, 0, 0], ["Co", "4h", 0, 0.2549, 0.5], ["Br", "4i", 0.0968, 0, 0.396], ["Br", "4i", 0.3961, 0, 0.5524], ["Br", "8j", 0.0917, 0.2389, 0.8877]], "relaxed_in": "r²SCAN+U+rVV10 (U = 2.3 eV on Co)", "starting_structure": "a calculated one from the Alexandria database"}, "ground_state": {"method": "r²SCAN+U+rVV10", "program": "dft", "energy_above_hull_meV_per_atom": 51, "band_gap_eV": 2.37, "band_gap_with_spin_orbit_eV": 2.32, "magnetic_order": "antiferromagnetic"}, "notes_on_the_results": {"notes": ["The gap with spin–orbit coupling is HSE06's, less the 0.05 eV that the coupling takes from the gap in r²SCAN+U+rVV10 on this structure."]}, "run_times": {"this_property": ["HSE06 single point with band energies (26 atoms, 12 k-points, bands at 8 k-points, spin-polarised): 88 s on 32 vCPUs (Intel Xeon)."]}}